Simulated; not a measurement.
{"formula": "KCuRe2O8", "space_group": "P-3", "property": "band gap", "method": {"name": "HSE06, without phonons or spin–orbit coupling, but for the values that name the coupling", "program": "dft", "known_error": "In our tests on 25 oxides of early transition metals to which it gave 2 to 4 eV, HSE06 missed the measured gap, mostly an edge of absorption, by 0.4 eV on average, and was usually too wide."}, "notes": ["HSE06's band edges were sought on its k-mesh, at points where the ground state's bands lie at or near their edges, and where its own levels pointed to a narrower gap. So a place that symmetry doesn't fix is usually taken from those bands, and is only rough.", "The change that spin–orbit coupling makes to the gap is from HSE06 made self-consistent with it.", "Coordinates of k are in the reciprocal axes of the conventional cell.", "The remaining notes are on the crystal's structure and ground state.", "r²SCAN binds monovalent Cu in oxides too weakly against divalent Cu and the metal, by about 0.1 eV for each Cu atom in our test against measurement. So it makes Cu₂O unstable against CuO and Cu, though the real one is stable."], "structure": {"cell": {"a": 5.567, "c": 7.239}, "sites": [["K", "1a", 0, 0, 0], ["Cu", "1b", 0, 0, 0.5], ["Re", "2d", "1/3", "2/3", 0.2503], ["O", "2d", "1/3", "2/3", 0.0113], ["O", "6g", 0.0898, 0.3362, 0.3264]], "relaxed_in": "r²SCAN", "starting_structure": "a calculated one from the Alexandria database"}, "values": {"band_gap_eV": 2.5, "gap_type": "indirect", "valence_top_at": "L", "conduction_bottom_at": "near k = (0.67, −0.33, 0.17)", "least_direct_gap_eV": 2.55, "least_direct_gap_at": "near k = (0.62, −0.3, 0.18)", "band_gap_with_spin_orbit_eV": 2.46, "least_direct_gap_with_spin_orbit_eV": 2.51}, "ground_state": {"method": "r²SCAN", "program": "dft", "energy_above_hull_meV_per_atom": 37, "band_gap_eV": 1.48, "band_gap_with_spin_orbit_eV": 1.44, "magnetic_order": "none"}, "run_times": {"this_property": ["HSE06 single point with band energies, 2 runs (12 atoms): 16 s (18 k-points, bands at 3 k-points) and 23 s (81 k-points, bands at 5 k-points) on 16 vCPUs (Intel Xeon).", "HSE06+SOC single point with band energies (12 atoms, 18 k-points, bands at 3 k-points): 43 s on 16 vCPUs (AMD EPYC).", "Together these used 22 vCPU-minutes."]}}